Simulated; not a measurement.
{"formula": "Pd3S8", "space_group": "R-3", "property": "electric field gradients and quadrupole couplings", "method": {"name": "r²SCAN", "program": "dft", "known_error": "In our tests on 74 crystals, 83 quadrupole couplings of various elements lay typically 10% from the measured ones, and within 25% four times in five, though small ones can be far off."}, "notes": ["The gradients are for atoms at rest. Vzz is the tensor's principal value of largest size. A coupling is the size of eQVzz/h, for the isotope's tabulated quadrupole moment Q (Stone, IAEA, INDC(NDS)-0833, 2021). A site's number counts its element's sites in the structure's order."], "values": {"sites": {"Pd": {"Vzz_1e21_V_per_m2": null}, "S1": {"Vzz_1e21_V_per_m2": 13.9, "asymmetry": 0.0, "Vzz_axis": "along c (towards a neighbouring S)", "isotope": "33S", "quadrupole_coupling_size_MHz": 23.3, "highest_NQR_line_MHz": 11.7}, "S2": {"Vzz_1e21_V_per_m2": 16.4, "asymmetry": 0.73, "Vzz_axis": "towards a neighbouring S", "isotope": "33S", "quadrupole_coupling_size_MHz": 27.6, "highest_NQR_line_MHz": 15.0}}}, "structure": {"cell": {"a": 8.406, "c": 9.888}, "sites": [["Pd", "9d", 0.5, 0, 0.5], ["S", "6c", 0, 0, 0.101], ["S", "18f", 0.0361, 0.2705, 0.3681]], "relaxed_in": "r²SCAN", "starting_structure": "a calculated one from the Alexandria database"}, "ground_state": {"method": "r²SCAN", "program": "dft", "energy_above_hull_meV_per_atom": 57, "magnetic_order": "none"}, "notes_on_the_results": {"notes": ["In 10²¹ V/m², Vzz comes out as −3.25 (asymmetry 0.35) at Pd. That isn't given as a value, since it's what is left of large parts that cancel, on which our codes have disagreed.", "By Löwdin's projections, S1's p orbital along the axis of Vzz holds 1.10 electrons, and the two across it 1.57 each on average; S2's p orbital along the axis of Vzz holds 1.09 electrons, and the two across it 1.58 each on average. These counts move charge from anions to cations, so they compare only between sites with like neighbours, and to about 0.03 electron. In our tests such counts followed large changes of a gradient, but not always those of about 10%."]}, "run_times": {"this_property": ["r²SCAN single point with electric field gradients, 2 runs (11 atoms): 7 s (432 k-points) and 11 s (1,024 k-points) on 16 vCPUs (AMD EPYC).", "r²SCAN single point (11 atoms, 432 k-points): 8 s on 16 vCPUs (AMD EPYC).", "Together these used 6.9 vCPU-minutes."]}}